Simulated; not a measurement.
{"formula": "NaAg2", "space_group": "Fd-3m", "property": "optical response and colour of a metal", "method": {"name": "r²SCAN", "program": "dft", "known_error": "In our tests on 21 metals, its reflectance near 633 nm missed the measured one by 4 percentage points in the median, but by 19 to 28 in copper, TiN and AuAl₂, and in an earlier test by 38 in VN."}, "notes": ["The spectrum is that of independent particles, without local fields or spin–orbit coupling. The free electrons' damping isn't calculated, but taken as 0.1 eV. The transitions between bands are smeared by 0.1 eV, and their lifetimes, which would smooth peaks and dips, are left out.", "A reflectance is a flat surface's at normal incidence, and the colour is that of its mirror reflection in daylight. They and ε are means over polarisations. The film is free-standing and has that mean ε, and the sunlight is AM1.5G. The sphere is far smaller than the wavelength, and a value for a range is a mean over photon energy.", "r²SCAN puts the filled d bands of Ag too high, so any transitions from them begin too low, in a true metal by some tenths of an eV.", "The lowest plasmon is taken as the first energy at which ε₁ rises through zero with an ε₂ under 2, or under 5 if that zero is sharp. The strongest peak of energy loss can lie far higher."], "caution": "The crystal's structure or ground state is in some doubt; see the notes after the results.", "structure": {"origin_choice": 2, "cell": {"a": 7.916}, "sites": [["Na", "8a", 0.125, 0.125, 0.125], ["Ag", "16d", 0.5, 0.5, 0.5]], "relaxed_in": "r²SCAN", "starting_structure": "a measured one from the Crystallography Open Database"}, "values": {"unscreened_plasma_energy_of_free_electrons_eV": 6.1, "lowest_plasmon_eV": 7.05, "interband_onset_eV": null, "reflectance_percent": {"450 nm": 74, "550 nm": 82, "633 nm": 82, "650 nm": 82}, "permittivity_at_633_nm": {"ε1": -14, "ε2": 6.6}, "interband_ε2": {"0.5 eV": 15, "0.75 eV": 32, "1 eV": 50, "1.25 eV": 26, "1.5 eV": 11, "2 eV": 5.9, "3 eV": 2.3, "5 eV": 2.3}, "plasmonic_quality_−ε1/ε2_at_633_nm": 2.2, "colour_CIELAB": {"L*": 92, "a*": -2, "b*": 5, "C*": 6}, "sunlight_absorbed_by_an_opaque_piece_percent": 20, "daylight_through_a_10_nm_film_percent": 48, "absorption_of_a_small_sphere_in_water_um2_per_um3": {"400 to 700 nm": 43, "700 to 1350 nm": 2.5}, "mean_interband_ε2_from_800_to_2500_nm": 29}, "ground_state": {"method": "r²SCAN", "program": "dft", "energy_above_hull_meV_per_atom": 0, "magnetic_order": "none"}, "notes_on_the_results": {"notes": ["With the transitions between bands, the lowest plasmon lies at 7.05 eV, where the mean ε₁ rises through zero and ε₂, with the free electrons' part, is 1.3.", "Up to 8 eV, the mean ε₂ of the transitions between bands has local peaks of 53 at 1.0 eV and 3.0 at 4.2 eV. It is already over 1 at 0.3 eV, the lowest energy that is looked at, so no onset is given. A clear window, in which it stays under 1 just above the plasmon, is looked for only where the plasmon lies under 5 eV.", "Between 0.5 and 5 eV, a small sphere of it in water absorbs with its most prominent peak at 3.30 eV, where its cross-section for each volume is 157 μm² per μm³ and ε is −3.0 + 2.1i. The sphere's plasmon needs ε₁ near −3.5 and a small ε₂.", "The remaining notes are on the crystal's structure and ground state.", "Learned potentials relaxed some other structures of this formula and put them higher, and DFT didn't calculate them, so one may still be lower."]}, "run_times": {"this_property": ["r²SCAN single point with independent-particle optics (6 atoms, 8×8×8 k-mesh, 36 empty bands): 84 s on 4 vCPUs (AMD EPYC)."]}}